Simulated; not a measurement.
{"formula": "V4MoSn", "space_group": "P4/mmm", "property": "plasma frequency and Fermi velocity", "method": {"name": "r²SCAN", "program": "The DFT code and BoltzTraP2 26.3.1", "known_error": "In our tests on 28 metals, its plasma frequencies missed the measured ones by 13% in the median and were mostly too high, most of all in the magnets Fe and FeSn, at 1.7 and 2.6 times the measured."}, "notes": ["BoltzTraP2 interpolated the bands from 1800 irreducible k-points. The sums over the Fermi surface are at 300 K, without spin–orbit coupling. The plasma frequency is Drude's, unscreened. All electrons are taken to have one mean free path λ, which isn't calculated. Correlations that make electrons heavier are left out.", "These are the figures of the magnetic order that is given, and can change much with that order.", "The remaining notes are on the crystal's structure and ground state.", "r²SCAN can give a metal moments that are too large, or that the real one lacks, and can choose the wrong order.", "r²SCAN's large moments on V made several metals' volumes over 5% too large in our tests."], "structure": {"cell": {"a": 3.152, "c": 9.176}, "sites": [["V", "2g", 0, 0, 0.3106], ["V", "2h", 0.5, 0.5, 0.1635], ["Mo", "1a", 0, 0, 0], ["Sn", "1d", 0.5, 0.5, 0.5]], "relaxed_in": "r²SCAN", "starting_structure": "a calculated one from the Open Quantum Materials Database"}, "values": {"plasma_frequency_eV": 2.55, "rms_fermi_velocity_1e5_m_per_s": 2.43, "resistivity_times_mean_free_path_1e-16_ohm_m2": 20.7, "lowest_plasma_frequency_eV": 1.5, "highest_plasma_frequency_eV": 2.94, "resistivity_times_mean_free_path_along_best_axis_1e-16_ohm_m2": 15.9, "resistivity_times_mean_free_path_along_worst_axis_1e-16_ohm_m2": 52.0}, "ground_state": {"method": "r²SCAN", "program": "dft", "energy_above_hull_meV_per_atom": 90, "magnetic_order": "antiferromagnetic"}, "notes_on_the_results": {"notes": ["The plasma frequency is 2.94 eV in the ab plane and 1.50 along c, with a root mean square of 2.55. On their own k-mesh, these sums have 0.64 states per eV and atom at the Fermi level.", "The resistivity times λ is 15.9 × 10⁻¹⁶ Ω m² in the ab plane and 52.0 along c, with a harmonic mean of 20.7."]}, "run_times": {"this_property": ["r²SCAN single point with band energies, 12 runs (12 atoms, 486 k-points, spin-polarised): from 22 s (bands at 50 k-points) to 54 s (bands at 600 k-points) on 16 vCPUs, summing to 8.0 min.", "BoltzTraP2, band interpolation and Boltzmann transport, 5 runs (12 atoms, 24 bands): from 6 s (50 irreducible k-points) to 35 s (1,800 irreducible k-points) on 4 vCPUs (AMD EPYC), summing to 64 s.", "Together these used 2.2 vCPU-hours."]}}